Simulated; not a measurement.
{"formula": "Rb3Y2NpSe6", "space_group": "C2/m", "property": "electric field gradients and quadrupole couplings", "method": {"name": "r²SCAN+rVV10", "program": "dft", "known_error": "In our tests on 74 crystals, none a known magnet or with a U, 83 quadrupole couplings lay typically 10% from the measured ones, but small ones can be far off, and in four salts with nearly degenerate d orbitals Fe's Mössbauer splittings were mostly 1.6 to 3 times too large."}, "notes": ["The gradients are for atoms at rest. Vzz is the tensor's principal value of largest size. A coupling is the size of eQVzz/h, for the isotope's tabulated quadrupole moment Q (Stone, IAEA, INDC(NDS)-0833, 2021). A site's number counts its element's sites in the structure's order.", "Spin–orbit coupling is left out, which can move the gradients at and beside Np. In our tests it moved some heavy elements' by next to nothing, and Bi's in Bi₂Se₃ by over half.", "The gradients are those of the magnetic state, whose order, uneven filling of the orbitals or slight distortion can give a site a gradient or an asymmetry that the structure's symmetry forbids. Where it makes a site's atoms differ, the largest is given. An NQR line leaves out the hyperfine field of that order, which would split it.", "The remaining notes are on the crystal's structure and ground state.", "A partly filled 5f shell has several states in r²SCAN, and a calculation can end in one that is up to 0.1 eV per atom above the lowest, with another gap and another ranking of the magnetic orders.", "The ground state's moments on neptunium are the spins alone, without the orbital moments that spin–orbit coupling brings. The real moments on neptunium, and their order, may be quite different, or they may vanish.", "r²SCAN puts the filled 5f levels of neptunium too high and the empty ones too low, so the real gap may be much wider than r²SCAN's.", "With spin–orbit coupling a gap in r²SCAN+rVV10 is usually too narrow, so it needn't be nearer the real one than the gap without.", "r²SCAN+rVV10 can choose the wrong magnetic order, or give one to a crystal that really has none."], "caution": "The crystal's structure or ground state is in some doubt; see the notes after the results.", "structure": {"cell": {"a": 7.349, "b": 12.741, "c": 8.271, "beta": 107.29}, "sites": [["Rb", "2a", 0, 0, 0], ["Rb", "4g", 0, 0.3346, 0], ["Y", "4h", 0, 0.1671, 0.5], ["Np", "2d", 0, 0.5, 0.5], ["Se", "4i", 0.2266, 0, 0.6988], ["Se", "8j", 0.2361, 0.3298, 0.6992]], "relaxed_in": "r²SCAN+rVV10", "starting_structure": "a calculated one from the Alexandria database"}, "values": {"sites": {"Rb1": {"Vzz_1e21_V_per_m2": -5.18, "asymmetry": 0.0, "Vzz_axis": "at 40° to its shortest bond (to Se)", "isotope": "87Rb", "quadrupole_coupling_size_MHz": 16.7, "highest_NQR_line_MHz": 8.36}, "Rb2": {"Vzz_1e21_V_per_m2": -5.17, "asymmetry": 0.0, "Vzz_axis": "at 44° to its shortest bond (to Se)", "isotope": "87Rb", "quadrupole_coupling_size_MHz": 16.7, "highest_NQR_line_MHz": 8.34}, "Y": {"Vzz_1e21_V_per_m2": 1.26, "asymmetry": 0.09}, "Np": {"Vzz_1e21_V_per_m2": null}, "Se1": {"Vzz_1e21_V_per_m2": -2.06, "asymmetry": 0.45}, "Se2": {"Vzz_1e21_V_per_m2": -1.43, "asymmetry": 0.33}}}, "ground_state": {"method": "r²SCAN+rVV10", "program": "dft", "energy_above_hull_meV_per_atom": 2, "magnetic_order": "antiferromagnetic", "kind_of_order_is_decided_in_this_method": false}, "notes_on_the_results": {"notes": ["In 10²¹ V/m², Vzz comes out as +11.3 (asymmetry 0.25) at Np. That isn't given as a value, since the f shell may be partly filled, and this calculation can't be relied on for which of its orbitals are filled.", "The remaining notes are on the crystal's structure and ground state.", "The ground state's band edges weren't searched for again with spin–orbit coupling, so its gap with that may be too wide."]}, "run_times": {"this_property": ["r²SCAN+rVV10 single point with electric field gradients (24 atoms, 72 k-points, spin-polarised): 3.8 min on 16 vCPUs (Intel Xeon)."]}}